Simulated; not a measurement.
{"material": "amorphous Zn₄₂Ge₂₉W₂₀Ga₉ oxide", "nominal_atomic_percent": {"Ga": 3.29, "Ge": 10.6, "O": 63.44, "W": 7.31, "Zn": 15.36}, "how_its_cells_were_made": "The learned potential PET-MAD-S 1.6 cooled 6 melts of about 100 atoms (starting temperature 2900 to 3800 K) at 64 to 83 K/ps, with its pressure corrected to DFT's, to 45% of their starting temperature, and then to 300 K in a few ps. VASP, in r²SCAN+rVV10 without spin, then relaxed each glass's atoms and volume at 0 K. Springs kept the hot anions from pairing. So fast a quench leaves more disorder than a real glass has, and the composition may really crystallise or unmix.", "cell": "Number 6 of 6. One cell's values scatter about the glass's.", "atoms_in_the_cell": {"Ga": 4, "Ge": 11, "O": 64, "W": 7, "Zn": 15}, "structure": {"method": "A learned potential's quench, last relaxed in r²SCAN+rVV10 by our DFT code.", "cubic_cell_side_angstrom": 10.917, "positions_angstrom": {"Ga": [[4.65, 2.36, 3.26], [3.47, 5.67, 6.17], [3.91, 2.72, 8.27], [9.05, 5.33, 1.77]], "Ge": [[2.05, 3.4, 10.87], [7.2, 2.85, 9.61], [6.22, 3.71, 6.7], [6.02, 6.7, 1.85], [7.06, 9.29, 6.92], [7.03, 6.36, 8.09], [3.03, 8.76, 6.25], [5.97, 0.02, 8.97], [1.76, 8.35, 1.88], [10.12, 4.58, 9.77], [9.08, 8.32, 9.39]], "O": [[2.62, 8.96, 4.6], [7.55, 4.92, 7.27], [3.46, 3.71, 3.73], [7.49, 6.03, 1.28], [5.3, 9.94, 2.62], [5.52, 6.1, 8.86], [8.76, 3.52, 9.42], [0.38, 8.14, 2.89], [0.71, 3.61, 9.8], [0.29, 10.61, 6.53], [10.23, 7.48, 5.63], [2.09, 6.29, 9.14], [4.36, 2.13, 1.52], [4.88, 5.31, 1.94], [1.56, 6.03, 5.9], [3.55, 3.45, 9.96], [1.69, 1.78, 0.62], [3.99, 1.04, 4.34], [9.14, 1.62, 4.18], [6.44, 2.96, 3.44], [8.24, 9.84, 5.59], [6.03, 9.18, 8.52], [4.47, 0.97, 8.99], [8.12, 9.25, 2.78], [10.19, 4.65, 5.41], [10.34, 5.16, 8.14], [4.73, 2.47, 6.51], [7.42, 1.08, 9.41], [8.92, 3.51, 2.21], [1.35, 2.09, 5.31], [1.27, 10.34, 9.74], [2.96, 7.08, 2.0], [3.35, 8.8, 9.71], [7.79, 0.98, 1.59], [5.31, 5.02, 5.93], [6.52, 3.05, 0.26], [4.09, 7.38, 6.62], [1.19, 8.03, 0.24], [10.21, 2.23, 7.27], [0.01, 10.48, 1.57], [3.76, 6.18, 4.31], [10.73, 7.95, 8.99], [1.32, 5.45, 3.43], [1.79, 8.52, 7.53], [5.87, 10.5, 10.77], [2.45, 4.43, 1.26], [2.09, 1.59, 8.04], [10.0, 1.08, 10.42], [5.82, 9.22, 5.37], [6.52, 0.18, 7.13], [8.66, 9.35, 8.02], [2.74, 9.82, 1.72], [7.09, 7.48, 6.7], [8.2, 6.82, 9.33], [9.7, 6.13, 3.27], [3.6, 10.29, 6.89], [5.91, 3.32, 8.48], [7.59, 2.75, 6.17], [10.14, 5.46, 0.31], [6.19, 7.5, 3.44], [6.84, 0.5, 4.06], [5.4, 7.76, 0.61], [2.89, 4.14, 7.18], [9.0, 9.14, 0.02]], "W": [[0.75, 1.37, 6.81], [8.0, 2.17, 2.95], [3.04, 5.42, 2.86], [1.66, 7.98, 9.34], [6.68, 9.64, 3.73], [0.56, 0.43, 0.15], [10.87, 6.1, 4.71]], "Zn": [[8.0, 0.93, 5.78], [1.25, 5.12, 7.67], [3.09, 2.92, 5.46], [9.78, 8.8, 1.95], [5.68, 6.95, 5.26], [3.33, 10.36, 3.54], [9.94, 9.18, 6.37], [4.9, 0.51, 6.0], [5.8, 1.2, 0.82], [9.19, 3.91, 6.92], [2.98, 10.64, 8.7], [4.82, 3.9, 0.57], [5.02, 7.74, 9.58], [8.28, 0.01, 10.89], [4.47, 9.42, 0.83]]}}, "density": {"method": "The volume that VASP's r²SCAN+rVV10 gave after the learned potential's quench.", "known_error": "It was 4% from the measured density (root mean square) in 45 oxide glasses and dense films.", "g_per_cm3": 5.58}, "thermal_conductivity": {"method": "Calculated by the harmonic theory of Allen and Feldman, in r²SCAN+rVV10 without spin, by our plane-wave PAW DFT code. That relaxed the cell's atoms again at its volume, to 0.003 eV/Å, and found its force constants by perturbation theory, at 500 eV and Γ. They were interpolated to 4×4×4 wavevectors, with the long-ranged forces of the Born charges. A mode's diffusivity sums its couplings to the others by the heat flux, and we gave that sum's delta function a Gaussian's standard deviation of 1 meV, which is four spacings of the lower half of the modes. The modes have Bose–Einstein statistics, and the structure is frozen at every temperature. Anharmonicity, the long free paths of sound waves, any electrons' heat and a film's interfaces are left out.", "known_error": "It usually reads low, and it failed its check on films. For about 55 bulk oxide glasses at room temperature, it gave a median 0.8 of the measured value, and 0.65 to 1.1 for eight in ten. About a quarter of those were measured as diffusivities, which we multiplied by our own heat capacities. For 19 oxide and nitride films the median was 0.8 too, but that range was 0.5 to 1.6, and it predicted the changes between one laboratory's films no better than assuming none. In–Zn and In–Ga–Zn oxides read 0.45 to 0.75, and no oxide of Hf or Zr could be checked. Other temperatures are nearly unchecked, and the cold values can be much lower still, as Si₃N₄'s was at 100 K.", "at_300_k_w_per_m_k": 0.64, "along_x_y_and_z_at_300_k_w_per_m_k": [0.647, 0.652, 0.62], "by_temperature_w_per_m_k": {"100 K": 0.37, "150 K": 0.482, "200 K": 0.554, "250 K": 0.604, "300 K": 0.64, "400 K": 0.686, "500 K": 0.714, "600 K": 0.731}}, "dielectric_response": {"method": "Perturbation theory in r²SCAN+rVV10 by our DFT code, on a shifted 2×2×2 mesh, with the ions' part from the harmonic modes at Γ. One soft mode can dominate that part in a cell.", "known_error": "These weren't themselves checked against measurements. In 356 oxide cells both constants were a median 2% above those of a method in VASP, whose static constant erred by about 25% against measured oxides. That one was 1.6 to 1.8 times too high for five of nine films with much La or Zr, and only 0.4 to 0.6 of the four highest measured constants, those of Nb₂O₅, SrTa₂O₆, LaLuO₃ and a bismuth borate.", "electronic_dielectric_constant": 3.65, "static_dielectric_constant": 11.5, "mean_born_charges_e": {"Ga": 3.26, "Ge": 3.65, "O": -1.95, "W": 5.35, "Zn": 2.27}}, "run_times": ["r²SCAN+rVV10 relaxation, perturbation theory with a field and Allen–Feldman sums in our DFT code (101 atoms): 584 s on 16 vCPUs (AMD EPYC)."]}